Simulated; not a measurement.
{"formula": "FePt12Sn3", "space_group": "P4/mmm", "property": "relaxed structure and formation energy", "method": {"name": "r²SCAN", "program": "our DFT code", "known_error": "On magnetic metals in our tests, it missed measured formation enthalpies by 0.08 eV per atom and volumes by 2% on average. Its competing phases and elements may have used any of our builds. Put on one zero, their energies agreed within 0.13 meV per atom in nine of ten, but about one magnetic run in fifty ended in another state."}, "notes": ["A learned potential took the relaxation's first steps, and DFT finished it. No distortion of lower symmetry was looked for, except any that an order of spins or orbitals brings, so the crystal may be unstable against one.", "The values with spin–orbit coupling rest on a further run, with no atom moved and the spins started along c. All the others leave it out. In our tests on six compounds, our DFT code and VASP differed by 0.01 eV per atom on average in the coupling's effect on the formation energy.", "The hull is built from a list of measured and predicted phases of these elements, in the same method. Most of those were relaxed by a learned potential and then loosely by DFT, which in a few left the potential's cell as it was.", "In our tests the cohesive energies of 22 transition metals missed by 0.4 eV per atom on average, and a compound carries its elements' errors in proportion.", "The states at the Fermi level are averaged over about 0.1 eV.", "A label such as Pt1 counts that element's sites, in the structure's order.", "Our list of phases has no other structure of this formula, so none was compared.", "r²SCAN puts the magnetic metals Cr, Fe and Co too low in energy beside many of their compounds, so one that has been made can seem unstable, most of all where that element is among its competing phases. In our tests, the formation energies of CoSb, Co₂P, Zr₂Co, HfCo₂, FeGe, FeSi and Cr₃Si lay about 0.1 to 0.2 eV per atom above measured ones, but those of Pt's alloys with Cr or Fe (CrPt₃, FePt, FePt₃ and Fe₃Pt) lay about as far below. r²SCAN puts grey tin, the reference for Sn, about 0.1 eV per atom too far below white tin, the metal (against the real difference in Mehl et al., arXiv:2010.07168). So a metal's formation energy can be about 0.1 eV too high for each Sn atom, as our fit to measured intermetallics also finds, with a wide scatter. That changes its energy above the hull only where elemental Sn is a competing phase.", "r²SCAN can give a metal moments that are too large, or that the real one lacks, and can choose the wrong order."], "caution": "Some of these results are doubtful; see the notes after them.", "structure": {"cell": {"a": 3.989, "c": 15.99}, "sites": [["Fe", "1a", 0, 0, 0], ["Pt", "1c", 0.5, 0.5, 0], ["Pt", "1d", 0.5, 0.5, 0.5], ["Pt", "2h", 0.5, 0.5, 0.2463], ["Pt", "4i", 0, 0.5, 0.1172], ["Pt", "4i", 0, 0.5, 0.3728], ["Sn", "1b", 0, 0, 0.5], ["Sn", "2g", 0, 0, 0.2437]], "relaxed_in": "r²SCAN", "before_relaxation": {"source": "a calculated one from the Alexandria database", "space_group": "P4/mmm", "cell": {"a": 4.026, "c": 16.119}, "sites": [["Fe", "1a", 0, 0, 0], ["Pt", "1c", 0.5, 0.5, 0], ["Pt", "1d", 0.5, 0.5, 0.5], ["Pt", "2h", 0.5, 0.5, 0.2461], ["Pt", "4i", 0, 0.5, 0.1165], ["Pt", "4i", 0, 0.5, 0.3727], ["Sn", "1b", 0, 0, 0.5], ["Sn", "2g", 0, 0, 0.2435]]}}, "values": {"formation_energy_eV_per_atom": -0.363, "energy_above_hull_meV_per_atom": 6, "cohesive_energy_eV_per_atom": 5.53, "band_gap_eV": 0.0, "states_at_fermi_level_per_eV_per_atom": 0.37, "unenhanced_sommerfeld_coefficient_mJ_per_K2_per_mol_of_atoms": 0.88, "density_g_per_cm3": 17.97, "volume_Å3_per_atom": 15.9, "magnetic_order": "antiferromagnetic", "kind_of_order_is_decided_in_this_method": false, "net_moment_μB_per_formula_unit": 0.0, "formation_energy_with_spin_orbit_eV_per_atom": -0.328, "band_gap_with_spin_orbit_eV": 0.0, "states_at_fermi_level_with_spin_orbit_per_eV_per_atom": 0.4, "dimensions_of_bonding": 3, "is_polar": false, "nearest_neighbours_Å": {"Fe–Pt": 2.74, "Pt–Pt": 2.74, "Pt–Sn": 2.82}, "neighbours": {"Fe": "12 Pt (8 at 2.74 and 4 at 2.82 Å) [cuboctahedron]", "Pt1": "8 Pt at 2.74 Å and 4 Fe at 2.82 Å [cuboctahedron]", "Pt2 and Pt3": "4 Sn at 2.82 Å and 8 Pt at 2.84 to 2.87 Å [cuboctahedron]", "Pt4": "2 Fe at 2.74 Å, 8 Pt (2 at 2.74, 4 at 2.82 and 2 at 2.87 Å) and 2 Sn at 2.84 Å [cuboctahedron]", "Pt5": "8 Pt (4 at 2.82, 2 at 2.84 and 2 at 2.85 Å) and 4 Sn (2 at 2.85 and 2 at 2.87 Å) [cuboctahedron]", "Sn1 and Sn2": "12 Pt at 2.82 to 2.87 Å [cuboctahedron]"}, "shortest_distances_of_other_pairs_Å": {"Fe–Sn": 3.9, "Fe–Fe": 3.99, "Sn–Sn": 3.99}, "lowest_mixture_of_other_formulas": [{"formula": "Pt3Sn", "space_group": "Pm-3m", "share_of_atoms": 0.75, "formation_energy_eV_per_atom": -0.393, "structure_is_from": "the Materials Project"}, {"formula": "FePt3", "space_group": "Pm-3m", "share_of_atoms": 0.25, "formation_energy_eV_per_atom": -0.297, "structure_is_from": "the Materials Project"}], "energy_above_that_mixture_meV_per_atom": 6}, "notes_on_the_results": {"notes": ["The formation energy is relative to ferromagnetic bcc Fe, fcc Pt and grey Sn.", "The relaxed crystal is itself among the listed phases, one from Alexandria.", "The magnetic order is undecided, since the lowest states are too close to rank with confidence.", "A non-collinear magnetic order, of which none was calculated, is likely to be lower."]}, "run_times": {"relaxation_and_ground_state": ["The learned potential PET-OMat, first guess at the structure, which DFT may not use (16 atoms): 8 s on 4 vCPUs (AMD EPYC).", "Our DFT code, r²SCAN single point, 2 runs (16 atoms): 9 s (32 k-points, spin-polarised) and 19 s (196 k-points, light settings) on 4 vCPUs (AMD EPYC).", "Our DFT code, r²SCAN single point, 15 runs (spin-polarised): from 9 s (16 atoms, 196 k-points, light settings) to 4.0 min (64 atoms, 108 k-points, light settings) on 16 vCPUs, summing to 12 min.", "Our DFT code, r²SCAN relaxation, 2 runs (spin-polarised): 13 s (16 atoms, 243 k-points, 5 steps) and 92 s (32 atoms, 80 k-points, 4 steps) on 16 vCPUs.", "Our DFT code, r²SCAN single point with band energies (32 atoms, 486 k-points, bands at 118 k-points, spin-polarised): 5.1 min on 16 vCPUs (Intel Xeon).", "Our DFT code, r²SCAN single point with density of states (32 atoms, 50 k-points, 400-point k-mesh for the density of states, spin-polarised): 3.2 min on 16 vCPUs (Intel Xeon).", "Our DFT code, r²SCAN+SOC single point with density of states (32 atoms, 50 k-points, 400-point k-mesh for the density of states): 7.5 min on 16 vCPUs (Intel Xeon).", "Together these used 8.0 vCPU-hours."]}}